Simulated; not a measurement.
{"formula": "CuInSe2", "space_group": "I-42d", "property": "point defect", "of": {"defect": "Cu on In's site"}, "method": {"name": "r²SCAN supercell at one k-point, searched from several starting structures in PBEsol, corrected for its size, and set against HSE06's band edges, with the energies of the states that are stable or nearly so from a larger supercell of 128 atoms", "program": "VASP 6.6.1, with our DFT code for the band edges and the permittivity, and pydefect 0.10.1 for the correction", "known_error": "This sort of defect wasn't checked systematically, but donors' levels deeper than 0.1 eV were 0.4 eV from measured ones on average, and anion vacancies' 0.6 eV; formation energies were 0.5 eV off for Schottky and Frenkel pairs, nearly all in halides, and a like calculation of neutral oxygen vacancies was 0.8 eV off; those tests had no larger supercell and no host whose gap r²SCAN closes."}, "notes": ["Charges from +2 to −4 were calculated, in a supercell of 48 atoms whose images lie 10.9 Å apart. There, at one mean-value k-point, away from Γ, VASP relaxed 20 defect structures with PBEsol, and then, with r²SCAN, the best at each charge that the defect held. A relaxation stops, often at its first step in the second functional, once it is predicted to gain under 4 meV more in the first or 8 meV in the second, and that gain is counted. One that runs out of steps may have up to 50 meV left. The size correction (after Kumagai and Oba) uses a static permittivity of 14.3 to 14.7 by axis, from our DFT code's perturbation theory with r²SCAN. That functional gives this crystal next to no gap, so the permittivity is a rough one, from a coarse k-mesh that avoids the points of high symmetry.", "Where Cu has a partly filled d or f shell, its levels are less sure, since r²SCAN misplaces such a shell.", "Each charge's spin was chosen in PBEsol, at a k-point that splits degenerate levels, so a higher one may be the true one. Only the nearest neighbours are listed, so longer bonds may be left out.", "The remaining notes are on the crystal's structure and ground state.", "r²SCAN puts Cu's and Ag's filled d levels too high, so such a compound's gap is typically 0.6 to 1.1 eV too narrow, and can close."], "caution": "Some of these results are doubtful; see the notes after them.", "values": {"host_band_gap_eV": 0.76, "stable_charges": null, "transition_levels": [{"charges": "0/-1", "above_valence_band_eV": null, "below_conduction_band_eV": null}], "formation_energy_with_fermi_level_at_valence_band_top_eV": {"0": null, "-1": null, "-2": 1.67}, "formation_energy_with_fermi_level_in_mid_gap_eV": null, "growth_for_these_energies": {"favours_the_defect": "most", "chemical_potentials_from_elements_at_0_K_eV": {"Cu": -0.46, "In": -1.78}, "in_equilibrium_with": ["solid Cu₂InSe₃ from OQMD"]}, "opposite_growth": {"chemical_potentials_from_elements_at_0_K_eV": {"Cu": 0.0, "In": -0.49}, "in_equilibrium_with": ["solid InSe from the Materials Project"], "adds_to_formation_energy_eV": 0.83}, "unpaired_electrons": {"0": 2, "-1": 1}}, "structure": {"cell": {"a": 5.803, "c": 11.67}, "sites": [["Cu", "4a", 0, 0, 0], ["In", "4b", 0, 0, 0.5], ["Se", "8d", 0.2205, 0.25, 0.125]], "relaxed_in": "r²SCAN", "starting_structure": "a measured one from the Crystallography Open Database"}, "ground_state": {"method": "r²SCAN", "program": "our DFT code", "energy_above_hull_meV_per_atom": 0, "magnetic_order": "none"}, "notes_on_the_results": {"notes": ["Aligned by the mean electrostatic potential, HSE06's valence-band top lies 0.56 eV below r²SCAN's, and its conduction-band bottom 0.15 eV above r²SCAN's, whose gap is 0.04 eV with the supercell's settings. Since its bands meet or nearly do, r²SCAN's edges needn't be the same states as HSE06's, so whatever rests on them is rough. Unless it is said below, a deep level stays put while those edges move, so its depth changes by that edge's shift.", "With r²SCAN, VASP also relaxed the states that are stable or nearly so in a larger supercell, of 128 atoms whose images lie 16.4 Å apart, and corrected them likewise. That changed their energies by −0.17 eV at 0, −0.08 eV at −1 and −0.06 eV at −2. The results include those changes, while the structures and any other state's energy are the first cell's. Counting from the valence-band top, the first cell alone gave (0/−1) not settled. Not all of that is settled.", "At a charge of 0 the hole has a wide orbital made of the band's own states, so that hole's energy is counted from the valence-band top, and moves with it from r²SCAN to HSE06. It isn't clear whether one of its orbitals shifts with a band edge from r²SCAN to HSE06, which leaves its donor level and its acceptor level unsettled.", "At a charge of −1, with one unpaired electron and 44% of the atoms' spin on three Cu and one Se, it has 4 Se at 2.43 Å, where In had 4 Se at 2.62 Å. At a charge of 0, with two unpaired electrons, it has 4 Se at 2.43 Å, where In had 4 Se at 2.62 Å.", "This method gives each carrier all of its band edge's move from r²SCAN to HSE06, or none of it, though a carrier may really take a part. Carriers that several atoms near the defect share, or that spread widely only in the larger supercell, are given none, which may leave the calculated state too low at a charge of 0 and −1. Carriers in a wide orbital are given all of it, which raises the calculated state by 2.2 eV at a charge of +2 and 1.7 eV at +1, and may be too much. So the energy at a charge of +2, +1, 0 or −1 turns on that, and isn't settled. That leaves the list of stable charges, the formation energy in mid-gap and the level (0/−1) unsettled.", "The closed shell at a charge of −2 didn't come out stable, but may be, since in r²SCAN the size correction and the valence-band top's move to HSE06's come to over two thirds of its level's height.", "These numbers aren't settled, and are only for information. The charges that came out stable are 0 and −1. With the Fermi level at the valence-band top, the formation energy came out at 2.25 eV at a charge of +2, 1.69 eV at +1, 0.63 eV at 0 and 0.70 eV at −1. Counted from the valence-band top, the runs put the level (0/−1) at 0.07 eV. In mid-gap the formation energy came out at 0.33 eV."]}, "run_times": {"this_property": ["Our DFT code, r²SCAN single point (8 atoms, 75 k-points): 8 s on 4 vCPUs (AMD EPYC).", "Our DFT code, HSE06 single point with band energies, 2 runs (8 atoms, 75 k-points): 48 s (bands at 1 k-point) and 62 s (bands at 3 k-points) on 16 vCPUs (AMD EPYC).", "Our DFT code, HSE06 single point (8 atoms, 75 k-points): 34 s on 16 vCPUs (AMD EPYC).", "Our DFT code, r²SCAN single point with band energies (8 atoms, 5×5×5 k-mesh, bands at 4 k-points): 9 s on 4 vCPUs (AMD EPYC).", "Our DFT code, r²SCAN DFPT permittivity and Born charges with their ground state (8 atoms, 75 k-points): 13 min on 4 vCPUs (AMD EPYC).", "Our DFT code, r²SCAN DFPT Γ-point phonons with their ground state (8 atoms, 75 k-points): 11 min on 16 vCPUs (AMD EPYC).", "pydefect, finite-size charge corrections, 23 runs: 2 to 4 s each on 4 vCPUs (Intel Xeon), summing to 49 s.", "Its runs, timed or not, include those on the perfect crystal, and any on an element, but not those behind its hull of competing phases."]}}